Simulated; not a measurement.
{"formula": "Mo3Sb7", "space_group": "Im-3m", "property": "relaxed structure and ground state", "method": {"name": "LAK", "program": "VASP 6.6.1", "in_general": "The crystal is relaxed with density functional theory in VASP, a plane-wave PAW code, using LAK, a meta-GGA functional, with spin. DFT starts from a learned potential's guess (PET-MAD or PET-OMat) where that lies near the starting structure, and from the starting structure too where the guess goes far. A few collinear magnetic orders are tried wherever a moment survives, and the relaxation keeps the starting symmetry unless such an order lowers it. All this is at 0 K, for perfectly ordered crystals, without zero-point energy, spin–orbit coupling, a Hubbard U or long-range dispersion forces. VASP gives the energies, forces and stresses, and our own optimiser moves the atoms and the cell, with the stress corrected for the finite cutoff."}, "values": {"volume_Å3_per_atom": 23.29, "density_g_per_cm3": 8.13, "formation_energy_eV_per_atom": 0.088, "band_gap_eV": 0.0, "magnetic_order": "ferromagnetic", "net_spin_moment_μB_per_formula_unit": 1.94, "largest_atomic_spin_moment_μB": 0.5}, "structure": {"cell": {"a": 9.766}, "sites": [["Mo", "12e", 0.3453, 0, 0], ["Sb", "12d", 0.25, 0, 0.5], ["Sb", "16f", 0.1619, 0.1619, 0.1619]], "relaxed_in": "LAK", "starting_structure": "a calculated one from the Alexandria database", "before_relaxation": {"space_group": "Im-3m", "cell": {"a": 9.648}, "sites": [["Mo", "12e", 0.3409, 0, 0], ["Sb", "12d", 0.25, 0, 0.5], ["Sb", "16f", 0.1603, 0.1603, 0.1603]]}}, "notes_on_the_results": {"notes": ["Relaxed Mo₃Sb₇: space group Im-3m, 20 atoms in the primitive cell, 23.29 Å³ per atom, 8.13 g/cm³", "Neighbours: Mo has 8 Sb at 2.87 Å and 1 Mo at 3.02 Å. Sb1 has 4 Mo at 2.87 Å. Sb2 has 3 Mo at 2.87 Å and 4 Sb (1 at 2.98 and 3 at 3.16 Å).", "Formation energy: 0.088 eV per atom, from bcc Mo (space group Im-3m) and rhombohedral Sb (space group R-3m).", "Magnetism: ferromagnetic, with a net moment of 1.94 μB per formula unit (μ₀M = 0.097 T). The moments within atomic spheres, whose radii are about 0.4 of each atom's shortest bond and so grow with it, are Mo 0.50, Sb1 0.06, Sb2 −0.03 μB.", "This is the lowest state found from 13 collinear starts. On the structure relaxed from parallel spins, rougher runs with fewer k-points give the states these energies in meV per Mo, by the share of Mo–Mo pairs that are opposed: parallel, 0; none at 4.77 Å, all at 5.33 Å and all at 7.15 Å (0.3 μB on Mo), +19.8; 4/5 at 4.77 Å, 1/3 at 5.33 Å and 5/6 at 7.15 Å (0.4 μB on only 2/3 of the Mo), +23; 2/3 at 4.77 Å, 1/3 at 5.33 Å and all at 7.15 Å (0.3 μB on Mo), +24. With each relaxed and with the full k-points, the best other state, which has no moments, lies 17.5 meV per Mo higher. The list leaves out further states, from +26 up.", "Band gap (LAK): none, so it is a metal. The density of states at the Fermi level, averaged over about 0.1 eV, is 0.55 per eV per atom. Its spin polarisation is 83%, in favour of the minority spin. It is on the verge of being a half-metal, and isn't counted as one: the majority spin has a gap of 0.73 eV, with the Fermi level within 0.05 eV of its lower edge."]}, "run_times": {"this_calculation": ["The learned potential PET-MAD, first guess at the structure, which DFT may not use (20 atoms): 14 s on 4 vCPUs (AMD EPYC).", "VASP, LAK single point, 5 runs (20 atoms, light settings): from 14 min (4×4×4 k-mesh) to 45 min (4×4×4 k-mesh, spin-polarised) on 4 vCPUs (AMD EPYC), summing to 2.4 h.", "VASP, LAK single point, 21 runs: from 8.6 min (20 atoms, 128 k-points) to 5.9 h (80 atoms, 16 k-points, spin-polarised, light settings) on 16 vCPUs, summing to 26 h.", "VASP, LAK single point (40 atoms, 64 k-points, spin-polarised): 4.2 h on 32 vCPUs (AMD EPYC).", "The learned potential PET-OMat, finite-difference Hessian to precondition DFT's relaxation, 6 runs: from 9 s to 17 s (both of those: 20 atoms) on 4 vCPUs (AMD EPYC), summing to 69 s.", "VASP, LAK relaxation, 5 runs: from 11 min (20 atoms, 4×4×4 k-mesh, 4 steps) to 3.9 h (40 atoms, 3×3×3 k-mesh, spin-polarised, 7 steps) on 16 vCPUs, summing to 8.5 h.", "VASP, LAK relaxation, unfinished (40 atoms, 32 k-points, spin-polarised): 10 h on 32 vCPUs (AMD EPYC).", "VASP, LAK single point with band energies (20 atoms, 128 k-points, bands at 55 k-points, spin-polarised): 64 min on 16 vCPUs (Intel Xeon).", "Together these used 1036 vCPU-hours."]}}